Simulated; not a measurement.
{"kind": "the pinning of a ferroelectric domain wall by a point defect", "material": "Hf₀.₅Zr₀.₅O₂ (ordered, in planes that alternate along c)", "phase": "the polar orthorhombic phase (Pca2₁), with its long axis a, its polar and spacer layers of oxygen stacked along b, and its polar axis c. Its non-polar parent is taken as the cubic fluorite", "condition": "on its own relaxed lattice", "wall": "180° wall on (100), with the tetragonal pattern reversed and the polar layers in register", "domains": "B is A under the operation (a,b,−c) about a cation's site of the cubic fluorite. The tetragonal pattern is the oxygen columns' alternating shift along a.", "route": "As the wall moves, the threefold oxygens pass through the cations' plane, into the next tetrahedron along c.", "defect": "Hf in place of Zr, neutral", "site": "at (0.5, 0, 0.5) of the non-polar parent's cell", "method": "Plane-wave PAW DFT at 0 K, with no applied field and no zero-point energy, in our DFT code, whose builds are named with the runs below. The main method is r²SCAN+rVV10, on whose forces the structures were relaxed. The periodic cell has 192 sites and two walls, and is 42 Å long. Its vectors are held at the clean cell's, midway through a step. The defect repeats every 7.1 Å along the wall, one to 51 Å², and every energy is for that area. One wall was put at 6 places, 2.6 Å apart. At each, the defect began on its own site, wherever the switching had carried that, and its diffusion wasn't searched. Deep in a domain the defect lies 11.8 Å or more from either wall. Each time DFT relaxed it, the learned potential PET-MAD then relaxed 11 shaken copies, and DFT tried the lowest other forms that it found, and those from the wall's other places, if any. PET-MAD also relaxed up to 12 starts each time with one nearby oxygen moved by about 1 Å. DFT tried up to three low forms from those, and any like forms from the other places, short of a hop, which lowered none of the structures. A wall's stated distance leaves out any slide or lean of under a fifth of a step. At its lowest place, the host's moves and any empty site count from a clean cell whose wall lies only about there, which can shift them by 0.1 Å or more. A climbing elastic band joins each place to the next. It began on the clean wall's path, and on another too where PET-MAD found a lower one from other orders of the moving rows. The values in r²SCAN, PBEsol, LDA and HSE06 are single points on the main method's structures, stretched to each one's own lattice, which tend to agree better than separate relaxations would. Our DFT code's energies are on a shifted 2×2×1 k-mesh, at a cutoff of 540 eV (510 in HSE06). Its search for lower electronic states was on for each of those points, which were closed shells, without spin.", "numerical_checks": "For 55 cases in AlN, GaN and ZnO, a cell of 1.5 or 2 times the area, with longer columns, changed 54 bindings by 0.012 eV on average (7% of their mean size, and 0.15 eV at most, though some under 0.04 eV rose by half or more), and one by 0.22 eV, or 46% (GaN's N vacancy with a charge of +3, which took another form in the wider cell). But the barrier through the defect, less the clean wall's, fell in 46 of the 47 that have one, on average by about 100% of its mean size, and in nine enough to change its sign. For three defects in PbTiO₃, at 2.25 times the area, those two changes were 27% and 87%. For six at HfO₂'s Pbca wall, at twice the area, they were 7% and 104%, and for a charged vacancy the second changed sign. At another of HfO₂'s (010) walls three bindings fell by 8 to 38%, most for a charged vacancy that had held the wall partway through a step. So barriers, and such bindings, hold only for the cell that is named. Other walls of fluorites, and the niobates, hadn't been compared so. In 16 cases VASP's bindings on the same structures differed by 4% on average. Three times as many shaken copies changed none of 15 defects in AlN, HfO₂ and PbTiO₃ by over 1 meV, but shakes can miss a lower form altogether. Only fluorites can have had such starts, and the method says if they did. ", "series": ["The 180° wall on (100), with the tetragonal pattern reversed and the polar layers in register, moving so that the threefold oxygens pass through the cations' plane, into the next tetrahedron along c, in Hf₀.₅Zr₀.₅O₂ (ordered, in planes that alternate along c), on its own relaxed lattice, with a defect at (0.5, 0, 0.5) of the non-polar parent's cell, in a supercell of 192 sites, changing the defect", "The 180° wall on (100), with the tetragonal pattern reversed and the polar layers in register, moving so that the threefold oxygens pass through the cations' plane, into the next tetrahedron along c, with Hf in place of a cation, neutral, at (0.5, 0, 0.5) of the non-polar parent's cell, in a supercell of 192 sites, changing the crystal"], "lab_check": "No measured wall energy, barrier or binding energy was found for HfO₂ or ZrO₂, so these values are unchecked. Of the first twelve 180° walls calculated in Hf₀.₅Zr₀.₅O₂, the main method's lowest is the one that is locally Pbca, which is the one that has been imaged (PMC8814215). That is a weak test, since earlier calculations agree. A preprint's line scans find more La at two of HfO₂'s walls than in the domains (arXiv:2603.15041), and our mark, set beforehand, was that La paired with a vacancy binds by over 0.05 eV at more than half of the walls. It does so at four of the six that were calculated, one of them by only 0.07 eV, and the other two give no binding, since the vacancy hops. That too is weak, as it tests only a sign, and our rule for telling a hop was settled after those runs.", "frame": "The wall lies in the xy plane, with the domain A above it and B below, and a step moves it upwards, so that B grows. From the non-polar parent, A's cations are shifted against its anions towards +x, and B's towards −x, and at a 90° wall both towards +z as well. A row is a line of atoms along x.", "meanings": "The binding energy is how far the lowest of the wall's places lies below the defect deep in the domain that it prefers. It's about zero or negative for a defect that repels the wall. The highest climb is the largest rise from any place to a later one as the wall passes, where steps beyond those calculated are taken to have the clean barrier.", "binding_energy_eV": {"r²SCAN+rVV10": 0.005, "r²SCAN": 0.004, "PBEsol": 0.003, "LDA": 0.002, "HSE06": 0.003}, "energy_deep_in_B_less_that_deep_in_A_eV": {"r²SCAN+rVV10": 0.0, "r²SCAN": -0.001, "PBEsol": -0.002, "LDA": -0.002, "HSE06": -0.003}, "clean_wall's_barrier_eV": {"r²SCAN+rVV10": 0.112, "r²SCAN": 0.105, "PBEsol": 0.116, "LDA": 0.138, "HSE06": 0.106}, "barrier_of_the_step_through_the_defect_upwards_and_downwards_eV": {"r²SCAN+rVV10": [0.099, 0.125], "r²SCAN": [0.089, 0.116], "PBEsol": [0.105, 0.124], "LDA": [0.128, 0.147], "HSE06": [0.093, 0.113]}, "highest_climb_to_pass_the_defect_upwards_and_downwards_eV": {"r²SCAN+rVV10": [0.135, 0.139], "r²SCAN": [0.125, 0.13], "PBEsol": [0.133, 0.137], "LDA": [0.157, 0.16], "HSE06": [0.123, 0.128]}, "agreement": "Every method puts the defect's binding energy to the wall within 0.02 of zero. Every method puts the barrier of the step through the defect, as the mean of its two directions, less the clean wall's within 0.02 of zero. The methods agree on the sign of the highest climb to pass the defect, in the harder direction, less the clean wall's barrier, and span 22% of the largest value.", "as_the_wall_passes": {"states": ["defect deep in A", "wall 6.5 Å below the defect", "top of band 1", "wall 3.9 Å below the defect", "top of band 2", "wall 1.2 Å below the defect", "top of band 3", "wall 1.4 Å above the defect", "top of band 4", "wall 4.0 Å above the defect", "top of band 5", "wall 6.6 Å above the defect", "defect deep in B"], "energies_eV": {"r²SCAN+rVV10": [0.0, 0.001, 0.112, 0.0, 0.13, 0.035, 0.135, 0.01, 0.106, -0.005, 0.107, -0.002, 0.0], "r²SCAN": [0.0, 0.001, 0.104, -0.001, 0.123, 0.035, 0.124, 0.008, 0.098, -0.006, 0.099, -0.003, -0.001], "PBEsol": [0.0, 0.0, 0.113, -0.001, 0.129, 0.027, 0.132, 0.008, 0.107, -0.005, 0.11, -0.003, -0.002], "LDA": [0.0, 0.0, 0.135, -0.001, 0.149, 0.028, 0.156, 0.01, 0.129, -0.004, 0.131, -0.002, -0.002], "HSE06": [0.0, 0.0, 0.103, -0.002, 0.121, 0.026, 0.118, 0.005, 0.097, -0.006, 0.099, -0.004, -0.003]}}, "in_r²SCAN+rVV10": {"clean_wall_energy_mJ_per_m2": 250, "single_domain": {"lattice_Å": {"a": 5.251, "b": 5.039, "c": 5.063}, "change_of_polarisation_as_the_wall_passes_by_Berry_phases_µC_per_cm2": 134.4}, "deep_in_A": {"Hf in place of Zr": {"distances_to_the_nearest_counter_ions_Å": [2.03, 2.11, 2.14, 2.14, 2.15, 2.23, 2.23, 3.26], "Bader_charge": 2.73}, "furthest_move_of_a_host_atom": "O, by 0.02 Å"}, "deep_in_B": {"Hf in place of Zr": {"distances_to_the_nearest_counter_ions_Å": [2.03, 2.11, 2.14, 2.14, 2.15, 2.23, 2.23, 3.26], "Bader_charge": 2.73}, "furthest_move_of_a_host_atom": "O, by 0.02 Å"}, "at_the_lowest_of_the_wall's_places": {"Hf in place of Zr": {"distances_to_the_nearest_counter_ions_Å": [2.03, 2.12, 2.14, 2.15, 2.16, 2.19, 2.22, 3.39], "Bader_charge": 2.74}, "furthest_move_of_a_host_atom": "O, by 0.02 Å"}}, "from_the_last_filled_level_to_the_first_empty_one_on_the_k-mesh_deep_in_A_deep_in_B_and_at_the_lowest_place_eV": {"r²SCAN+rVV10": [4.38, 4.36, 4.36], "HSE06": [5.5, 5.48, 5.48], "with_the_walls_and_no_defect": {"r²SCAN+rVV10": 4.36, "HSE06": 5.48}}, "structure_in_r²SCAN+rVV10": {"about": "The atoms within 3.9 Å of the defect at the lowest of the wall's places, in Å from it.", "atoms": ["Hf 0.000 0.000 0.000", "O -0.657 1.746 0.813", "O 1.257 -0.979 1.399", "O -0.683 0.968 -1.779", "O -1.273 -1.367 -1.061", "O 1.848 0.992 -0.507", "O -1.282 -0.929 1.513", "O 1.266 -1.358 -1.217", "O -3.204 0.995 -0.514", "Hf -2.529 0.002 -2.277", "Hf 2.528 0.001 -2.278", "O 1.960 1.755 2.166", "O -0.662 -3.281 0.811", "O -0.394 0.833 3.326", "Hf -2.530 -2.332 0.340", "Hf 2.536 -2.334 0.343", "Zr -0.004 -2.342 -2.614", "Zr -0.020 -2.345 2.615", "Hf -2.527 2.705 0.343", "Hf 2.533 2.707 0.340", "Zr -0.017 2.686 2.614", "Zr -0.003 2.695 -2.614", "Hf -2.503 -0.017 2.941", "Hf 2.557 -0.017 2.943"]}, "run_times": ["r²SCAN+rVV10 relaxation of the unit cell in our DFT code, with starts or steps proposed by the learned potential PET-MAD, and its Berry phases (12 atoms): 55 s on 8 vCPUs (AMD EPYC).", "r²SCAN+rVV10 relaxations and elastic bands of a clean wall in our DFT code, with starts or steps proposed by the learned potential PET-MAD and a rough term for long-range fields (96 atoms): 1,049 s on 16 vCPUs (AMD EPYC).", "r²SCAN+rVV10 single points in our DFT code, with a search for lower electronic states, 3 runs (96 to 192 atoms): 514 to 14,922 s each on 16 vCPUs (AMD EPYC, Intel Xeon).", "r²SCAN+rVV10 relaxations and elastic bands of the clean wall in the defect's cell, in our DFT code, with starts or steps proposed by the learned potential PET-MAD (192 atoms): 2,527 s on 32 vCPUs (AMD EPYC).", "r²SCAN+rVV10 relaxations of the defect with the wall at one place, in our DFT code, with starts or steps proposed by the learned potential PET-MAD, 8 runs (192 atoms): 168 to 1,033 s each on 16 vCPUs (AMD EPYC, Intel Xeon).", "r²SCAN+rVV10 relaxations in our DFT code, where the defect's forms at the wall's places differed, from each other's: 13 s on 16 vCPUs (Intel Xeon).", "a search by the learned potential PET-MAD for forms of the defect with one anion moved far, and r²SCAN+rVV10 relaxations in our DFT code of any low ones, 8 runs: 84 to 211 s each on 16 vCPUs (AMD EPYC, Intel Xeon).", "r²SCAN+rVV10 elastic bands of one step of the wall, in our DFT code, with starts or steps proposed by the learned potential PET-MAD, 5 runs (192 atoms): 1,318 to 2,158 s each on 16 vCPUs (Intel Xeon 6975P-C, Intel Xeon Platinum 8488C).", "r²SCAN relaxation of the unit cell in our DFT code, with starts or steps proposed by the learned potential PET-MAD, and its Berry phases (12 atoms): 61 s on 8 vCPUs (AMD EPYC).", "r²SCAN single points in our DFT code, with a search for lower electronic states, 2 runs (192 atoms): 1,567 to 1,924 s each on 16 vCPUs (AMD EPYC).", "PBEsol relaxation of the unit cell in our DFT code, with starts or steps proposed by the learned potential PET-MAD, and its Berry phases (12 atoms): 62 s on 8 vCPUs (AMD EPYC).", "PBEsol single points in our DFT code, with a search for lower electronic states, 2 runs (192 atoms): 370 to 2,000 s each on 16 vCPUs (Intel Xeon).", "LDA relaxation of the unit cell in our DFT code, with starts or steps proposed by the learned potential PET-MAD, and its Berry phases (12 atoms): 55 s on 8 vCPUs (AMD EPYC).", "LDA single points in our DFT code, with a search for lower electronic states, 2 runs (192 atoms): 613 to 745 s each on 16 vCPUs (Intel Xeon, Intel Xeon 6975P-C).", "HSE06 relaxation of the unit cell in our DFT code, with starts or steps proposed by the learned potential PET-MAD (12 atoms): 60 s on 8 vCPUs (AMD EPYC).", "HSE06 single points in our DFT code, with a search for lower electronic states, 2 runs (192 atoms): 3,895 to 18,231 s each on 32 vCPUs (AMD EPYC, AMD EPYC 9755)."]}